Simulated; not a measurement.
{"formula": "PbAuF4", "space_group": "P-1", "property": "Mössbauer parameters", "of": {"nucleus": "197Au"}, "method": {"name": "r²SCAN+rVV10", "program": "dft", "known_error": "Those of linear gold(I) were 11 to 38% too small, and those of square-planar gold(III) up to 1.9 mm/s off, most of all where the measured one is near zero."}, "notes": ["Spin–orbit coupling is left out, which can move the gradients at and beside Pb and Au. In our tests it moved some heavy elements' by next to nothing, and Bi's in Bi₂Se₃ by over half.", "The remaining notes are on the crystal's structure and ground state.", "In our tests on compounds of Rh, Ir, Pd, Pt or Au with oxygen or a halogen, the gap in r²SCAN+rVV10 was typically 30 to 50% narrower than HSE06's, which may itself be too wide."], "caution": "The crystal's structure or ground state is in some doubt; see the notes after the results.", "structure": {"cell": {"a": 4.395, "b": 6.888, "c": 7.069, "alpha": 68.15, "beta": 74.3, "gamma": 78.77}, "sites": [["Pb", "2i", -0.1105, 0.348, 0.3504], ["Au", "2i", 0.3403, 0.0365, 0.8655], ["F", "2i", 0.0734, 0.0763, 0.6488], ["F", "2i", 0.1207, 0.2945, 0.9167], ["F", "2i", 0.3006, 0.501, 0.3869], ["F", "2i", 0.5333, 0.7814, 0.8074]], "relaxed_in": "r²SCAN+rVV10", "starting_structure": "a calculated one from the Alexandria database"}, "values": {"sites": {"Au": {"isomer_shift_mm_per_s": null, "quadrupole_splitting_mm_per_s": -0.7, "Vzz_1e21_V_per_m2": -6.22, "asymmetry": 0.6, "Vzz_axis": "at 89° to its shortest bond (to F)"}}}, "ground_state": {"method": "r²SCAN+rVV10", "program": "dft", "energy_above_hull_meV_per_atom": 18, "magnetic_order": "none"}, "notes_on_the_results": {"notes": ["The parameters are for atoms at rest. Velocities are for the γ ray of 77.3 keV. The splitting has the sign of eQVzz, for the ground level's tabulated quadrupole moment Q of +547 mb (Stone, IAEA, INDC(NDS)-0833, 2021).", "At Au the isomer shift comes out as +0.19 mm/s.", "By Löwdin's projections in the DFT code, Au's d orbitals hold 9.12 electrons, and dxy + dx²−y² − (dxz + dyz)/2 − dz² is −0.61, with z along the axis of Vzz. These counts move charge from anions to cations, so they compare only between sites with like neighbours, and to about 0.03 electron. A positive imbalance makes Vzz more positive, but uneven p orbitals, which aren't counted, often outweigh it.", "The isomer shift is against a source in Pt, from the density at the nucleus by a straight line that is fitted to the measured shifts of 12 sites. It misses those by nearly a fifth of their range, so the shift isn't given as a value.", "The remaining notes are on the crystal's structure and ground state.", "The crystal's relaxation moved far from the starting structure.", "The crystal's strongest bonds, judged by their lengths, formed layers before its relaxation, and now form a three-dimensional network.", "Started from a learned potential's guess instead, DFT relaxes the crystal into another form, with space group P-1 and 15.81 Å³ per atom, which is 13 meV per atom lower, and which the energy above the hull doesn't count."]}, "run_times": {"this_property": ["r²SCAN+rVV10 single point with electric field gradients (12 atoms, 225 k-points): 30 s on 4 vCPUs (Intel Xeon).", "r²SCAN+rVV10 single point (12 atoms, 225 k-points): 17 s on 16 vCPUs (Intel Xeon).", "Together these used 6.5 vCPU-minutes."]}}